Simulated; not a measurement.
{"formula": "Zr2TaMo", "space_group": "P4mm", "property": "optical response and colour of a metal", "method": {"name": "r²SCAN", "program": "dft", "known_error": "In our tests on 21 metals, its reflectance near 633 nm missed the measured one by 4 percentage points in the median, but by 19 to 28 in copper, TiN and AuAl₂, and in an earlier test by 38 in VN."}, "notes": ["The spectrum is that of independent particles, without local fields or spin–orbit coupling. The free electrons' damping isn't calculated, but taken as 0.1 eV. The transitions between bands are smeared by 0.1 eV, and their lifetimes, which would smooth peaks and dips, are left out.", "A reflectance is a flat surface's at normal incidence, and the colour is that of its mirror reflection in daylight. They and ε are means over polarisations. The film is free-standing and has that mean ε, and the sunlight is AM1.5G. The sphere is far smaller than the wavelength, and a value for a range is a mean over photon energy.", "The lowest plasmon is taken as the first energy at which ε₁ rises through zero with an ε₂ under 2, or under 5 if that zero is sharp. The strongest peak of energy loss can lie far higher. Over 8 eV ε₁ often grazes zero, so the plasmon can be many eV wide, and another zero could have counted. Its energy hasn't been tested against measurement."], "structure": {"cell": {"a": 3.297, "c": 7.27}, "sites": [["Zr", "1a", 0, 0, 0], ["Zr", "1b", 0.5, 0.5, 0.2973], ["Ta", "1a", 0, 0, 0.5659], ["Mo", "1b", 0.5, 0.5, 0.7623]], "relaxed_in": "r²SCAN", "starting_structure": "a calculated one from the Alexandria database"}, "values": {"unscreened_plasma_energy_of_free_electrons_eV": 5.03, "least_unscreened_plasma_energy_over_polarisations_eV": 4.0, "polarisation_of_plasmon_and_onset": "across c", "lowest_plasmon_eV": 13.26, "interband_onset_eV": null, "reflectance_percent": {"450 nm": 54, "550 nm": 56, "633 nm": 56, "650 nm": 55}, "permittivity_at_633_nm": {"ε1": 0.65, "ε2": 22}, "interband_ε2": {"0.5 eV": 111, "0.75 eV": 63, "1 eV": 39, "1.25 eV": 27, "1.5 eV": 26, "2 eV": 22, "3 eV": 18, "5 eV": 14}, "colour_CIELAB": {"L*": 79, "a*": 0, "b*": 1, "C*": 1}, "sunlight_absorbed_by_an_opaque_piece_percent": 37, "daylight_through_a_10_nm_film_percent": 20, "width_of_hyperbolic_range_eV": 0.0, "absorption_of_a_small_sphere_in_water_um2_per_um3": {"400 to 700 nm": 13, "700 to 1350 nm": 4.8}, "mean_interband_ε2_from_800_to_2500_nm": 47}, "ground_state": {"method": "r²SCAN", "program": "dft", "energy_above_hull_meV_per_atom": 108, "magnetic_order": "none"}, "notes_on_the_results": {"notes": ["The free electrons' plasma energy is 5.03 eV (5.5 across c and 4.0 along c). The plasmon is given for light polarised across c, where the crystal conducts best. That polarisation's ε₁ first rises through zero at 3.49 eV, but with an ε₂ of 15 that is too damped to count as a plasmon. The lowest zero that is sharp, or has little loss, is the plasmon at 13.26 eV.", "For light polarised across c, the ε₂ of the transitions between bands is already over 1 at 0.3 eV, the lowest energy that is looked at, so no onset is given. A clear window, in which it stays under 1 just above the plasmon, is looked for only where the plasmon lies under 5 eV.", "At 633 nm, by axis, ε is −2.9 + 22i across c and 7.8 + 22i along c. Depending on the polarisation, it reflects 58% across c and 51% along c, a contrast of 7 points.", "The absorption of a small sphere of it in water has no strong, clear peak between 0.5 and 5 eV, but rises to 36 μm² per μm³ by 5 eV. The sphere's plasmon needs ε₁ near −3.5 and a small ε₂.", "From 1.71 eV to 2.57 eV, ε₁ is negative for one polarisation and positive for another, and that is the widest of several such stretches. But to count as hyperbolic it has to be larger in size than ε₂ in both, and no such range is 0.05 eV wide. Within that stretch it comes nearest at 1.80 eV, where ε is −4.7 + 22i across c and 4.0 + 19i along c."]}, "run_times": {"this_property": ["r²SCAN single point with independent-particle optics (4 atoms, 726 k-points, 363-point k-mesh for the optics, 72 bands, k·p interpolation between the k-points): 38 s on 4 vCPUs (AMD EPYC)."]}}